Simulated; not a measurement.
{"step": "MoI2* + H* → MoI* + HI*", "face": "hexagonal MoSi₂(10-11)", "about": "Part of a network of reactions for the thermal atomic layer deposition of MoSi2 on itself. The slab was cut from the crystal at rev-vdW-DF2's lattice (a = 4.612, c = 6.600 Å), and is 6.8 Å thick, with its lowest 45% of atoms held and Si outermost. In rev-vdW-DF2 it had the lowest surface energy, by only 0.7%, of 24 endings of 6 low-index faces that aren't polar, each in its smallest cell, at chemical potentials midway between those of the film's equilibria with its two neighbouring solids. In rev-vdW-DF2's tests of this slab with Cl, CO and an adatom, a finer k-mesh than the energies' moved an energy of adsorption by up to 0.02 eV (1.5%), a wider cell (where the site was the same) by 0.02 eV (1.3%), and more held layers by 0.03 eV (2.0%), where the percentages are of those energies' mean size. The solid MoSi2 of a cycle's reactions is the usual form, against which this one's static energy is +0.028 eV an atom in rev-vdW-DF2. The film is taken to be this form of the crystal, though it may grow in another, or be amorphous.", "method": "Plane-wave PAW DFT in our DFT code. rev-vdW-DF2 made the structures and vibrations, from starts that learned potentials proposed, and r²SCAN+rVV10, optB88-vdW and RPBE are single points on those structures. optB88-vdW is close kin to rev-vdW-DF2, so their agreement shows little, and RPBE has no dispersion, so it binds large fragments too weakly. A star marks what is adsorbed. Each fragment is alone in its cell on a clean face, where a film that grows is crowded and rough. Energies are electronic, with no zero-point energy unless they say so. The slab is Mo18Si42, with its lowest 27 atoms held, in a cell of 1.07 nm² by 22.5 Å, with a dipole correction. Its k-mesh is 2×2 shifted for structures and 3×3 for energies, which are extrapolated from a Gaussian smearing of 0.2 eV. Each energy had a search for lower electronic states. rev-vdW-DF2's also tested for a magnet, and the other methods have spin only where it found one. Wavenumbers are with the slab held still, so by the reduced mass the stretch of a bond to one of its atoms is too low, by up to about half where that atom is much the lighter. Reactants and products are each at their lowest found, and apart, from runs that aren't among those timed here. Atoms count as bonded within 1.22 times the sum of their covalent radii plus 0.1 Å, and hollows of different stacking aren't told apart.", "search": "The learned potential PET-MAD began 18 scans and 40 guesses with the bonds half made, and refined the lowest, which it also tried at 24 other places. Another learned potential climbed from 32 copies of the lowest tops. DFT tried 3 of the lowest paths, and a lower one may exist. Moves between sites and conformers are taken to be faster than the step. One calculator jumped between all these structures, which is the likely cause of any warning on its trajectory's energy.", "known_errors": ["Against 15 barriers of small molecules on Ru, Rh, Ir and NiAl, derived from measurements (three are those of functionals that match molecular beams, one of them RPBE), the mean absolute error was 0.41 eV (46% of the mean size) in rev-vdW-DF2, 0.50 (55%) in r²SCAN+rVV10, 0.35 (39%) in optB88-vdW and 0.16 (18%) in RPBE. On average rev-vdW-DF2 put the 7 from the gas 0.56 eV (77%) too low, the 5 splittings on the surface 0.29 eV (31%) too low and the 3 recombinations 0.28 eV (22%) too high. In rev-vdW-DF2, 29 differences between them of over 0.2 eV (0.87 on average) were 58% off, and 86% had the right sign. So rev-vdW-DF2 missed our pass mark (0.2 eV and 25%, with differences under 50% off and 85% right in sign). RPBE met it. Trends between faces are barely tested. No measured case had a halogen, a precursor or a large ligand, or was on Mo or a silicide.", "In all 26 whole reactions that were checked against tabulated enthalpies (of metal halides, carbonyls and RuO₄), all four methods put the way from the gaseous precursor to the film too far uphill, by a mean 1.6 to 1.9 eV a molecule (47% to 57% of the mean size). Their spread doesn't show this error, and how it's shared among the steps is unknown.", "A random 162 steps were searched again on PET-MAD alone, about three times as hard and from another seed. In rev-vdW-DF2 its top was over 0.1 eV lower (about 14% of a typical barrier) in 24, and that much higher in 11. Only 10 of the lower ones were converged saddles that lead to the products, and those were at most 0.5 eV lower.", "As a test of the program alone, VASP made r²SCAN+rVV10 single points on the same structures for 1099 steps of smaller fragments without spin. Its barriers differed from our DFT code's by a mean 0.004 eV (0.6% of their mean size), and by at most 0.03."], "outcome": "The top is a saddle that was converged on DFT's forces, with a negative curvature along its mode. DFT relaxations from its two sides gave the structures before and after it. Those could stop at 0.05 eV/Å, so either may be a shelf and no true minimum. It's the highest point of a path of several stages, not all of which DFT followed.", "top_above_the_reactants_eV": {"rev-vdW-DF2": 1.53, "r²SCAN+rVV10": 1.72, "optB88-vdW": 1.48, "RPBE": 1.45, "range": "0.27 eV, 17% of their mean size (0.24 eV without RPBE)"}, "reaction_energy_eV": {"rev-vdW-DF2": 1.44, "r²SCAN+rVV10": 1.63, "optB88-vdW": 1.39, "RPBE": 1.19, "range": "0.44 eV, 31% of their mean size (0.24 eV without RPBE)", "signs": "agree"}, "rates": {"about": "By transition-state theory, at kT/h over the highest in free energy of the top and the two sides, with no tunnelling, diffusion or count of equivalent paths. Where two fragments meet, a constant is per site, and is to be multiplied by both coverages. The adsorbate's atoms vibrate harmonically on a rigid slab, with imaginary modes and those under 50 cm⁻¹ raised to that, which understates the entropy of what is loosely bound.", "°C": [200, 300, 400], "forward": {"rev-vdW-DF2_zero_point_change_to_the_top_eV": -0.04, "rev-vdW-DF2_prefactor_over_the_top_at_300_°C_per_s": "5.8e+12", "log10_rate_constant_per_s": {"rev-vdW-DF2": [-3.1, -0.3, 1.7], "r²SCAN+rVV10": [-5.2, -2.0, 0.2], "optB88-vdW": [-2.7, 0.1, 2.0], "RPBE": [-2.2, 0.4, 2.3], "range": [3.0, 2.4, 2.1], "range_without_RPBE": [2.5, 2.1, 1.8]}}, "backward": {"rev-vdW-DF2_zero_point_change_to_the_top_eV": 0.0, "rev-vdW-DF2_prefactor_over_the_top_at_300_°C_per_s": "1.3e+12", "log10_rate_constant_per_s": {"rev-vdW-DF2": [11.1, 11.3, 11.4], "r²SCAN+rVV10": [11.1, 11.3, 11.4], "optB88-vdW": [11.1, 11.2, 11.4], "RPBE": [9.4, 9.9, 10.2], "range": [1.7, 1.4, 1.2], "range_without_RPBE": [0.0, 0.1, 0.0]}}}, "in_rev-vdW-DF2": {"apart": {"MoI2*": "Mo to 1 Mo and 4 Si; I to 1 Si", "H*": "H to 1 Mo and 1 Si", "MoI*": "Mo to 2 Mo and 3 Si", "HI*": "no bond to the slab"}, "along_the_path": {"before": {"eV_against_the_top_on_the_structures_mesh": -0.06, "parting_Mo1–I3_Å": 2.96, "forming_I3–H4_Å": 1.66, "bonded": "Mo to 2 Mo and 3 Si"}, "top": {"eV_against_the_top_on_the_structures_mesh": 0.0, "parting_Mo1–I3_Å": 3.59, "forming_I3–H4_Å": 1.69, "bonded": "Mo to 2 Mo and 3 Si"}, "after": {"eV_against_the_top_on_the_structures_mesh": -0.1, "parting_Mo1–I3_Å": 5.0, "forming_I3–H4_Å": 1.69, "bonded": "Mo to 2 Mo and 3 Si"}}, "at_the_top": {"bonds_to_the_slab_Å": {"Mo1–Si(s)": [2.33, 2.37, 2.4], "Mo1–Mo(s)": [2.72, 3.42]}, "own_bonds_Å": {"Mo1–I2": 2.65, "I3–H4": 1.69}, "bader_charge_e": -0.16, "bader_charges_e": {"Mo1": 0.28, "I2": -0.39, "I3": -0.01, "H4": -0.04}, "work_function_eV": {"clean": 5.07, "with_it": 5.16}, "d_band_centre_of_the_bonded_atoms_when_clean_eV": -0.2, "largest_move_of_a_slab_atom_Å": 0.45, "wavenumbers_cm-1": "20i 22 28 34 42 106 174 202 253 273 419 1647", "structure_Å": "Mo1 0.00 0.00 0.83; I2 -0.01 1.24 3.18; I3 2.07 -2.29 2.66; H4 2.25 -3.14 1.22; Mo(s) -1.11 -0.91 -2.28; Mo(s) 1.78 -0.45 -1.17; Si(s) -0.12 1.34 -1.16; Si(s) -2.25 0.05 0.07; Si(s) -0.49 -2.14 0.06"}}, "run_times": ["a search for a fragment's poses with the learned potential PET-MAD (63 atoms): 659 s on 16 vCPUs (Intel Xeon).", "a search for a step's saddles with the learned potential PET-MAD (64 atoms): 3,320 s on 16 vCPUs (Intel Xeon).", "rev-vdW-DF2 search for a saddle and its ends in our DFT code, with the learned potential PET-MAD choosing the steps, 2 runs (64 atoms): 404 to 4,784 s each on 16 vCPUs (Intel Xeon).", "rev-vdW-DF2 relaxation of a slab in our DFT code (60 atoms): 35 s on 16 vCPUs (Intel Xeon).", "rev-vdW-DF2 single point on a slab in our DFT code, with a search for lower electronic states, 3 runs (60 to 64 atoms): 17 to 202 s each on 16 vCPUs (AMD EPYC, Intel Xeon).", "r²SCAN+rVV10 single point on a slab in our DFT code, with a search for lower electronic states, 2 runs (60 to 64 atoms): 61 to 90 s each on 16 vCPUs (AMD EPYC).", "optB88-vdW single point on a slab in our DFT code, with a search for lower electronic states, 2 runs (60 to 64 atoms): 41 to 101 s each on 16 vCPUs (AMD EPYC, Intel Xeon).", "RPBE single point on a slab in our DFT code, with a search for lower electronic states, 2 runs (60 to 64 atoms): 34 to 35 s each on 16 vCPUs (Intel Xeon).", "searches for saddles and their ends with a learned potential, and not DFT (64 atoms): 33 s on one shared H100.", "rev-vdW-DF2 force constants of an adsorbate by finite differences in our DFT code (64 atoms): 291 s on 16 vCPUs (Intel Xeon)."]}